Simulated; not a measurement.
{"formula": "AgCd2InS4", "space_group": "I-42m", "property": "point defect", "of": {"defect": "Y on Cd's site"}, "method": {"name": "r²SCAN+rVV10 supercell at one k-point, searched from several starting structures in PBEsol, corrected for its size, and set against HSE06's band edges", "program": "VASP 6.6.1, with our DFT code for the band edges and the permittivity, and pydefect 0.10.1 for the correction", "known_error": "Twenty donors' levels were 0.15 eV from measured ones on average, but the seven deeper than 0.1 eV were 0.4 off and the worst 1.4; formation energies were 0.5 eV off for Schottky and Frenkel pairs, nearly all in halides, and a like calculation of neutral oxygen vacancies was 0.8 eV off."}, "notes": ["Charges from +1 to −1 were calculated, in a supercell of 48 atoms whose images lie 10.9 Å apart. There, at one mean-value k-point, away from Γ, VASP relaxed eight defect structures with PBEsol, and then, with r²SCAN+rVV10, the best at each charge that the defect held. A relaxation stops, often at its first step in the second functional, once it is predicted to gain under 4 meV more in the first or 8 meV in the second, and that gain is counted. One that runs out of steps may have up to 50 meV left. The size correction (after Kumagai and Oba) uses a static permittivity of 9.1 to 9.3 by axis.", "Only the nearest neighbours are listed, so longer bonds may be left out.", "The remaining notes are on the crystal's structure and ground state.", "r²SCAN+rVV10 puts Cu's and Ag's filled d levels too high, so such a compound's gap is typically 0.6 to 1.1 eV too narrow, and can close."], "caution": "Some of these results are doubtful; see the notes after them.", "structure": {"cell": {"a": 5.864, "c": 11.463}, "sites": [["Ag", "2a", 0, 0, 0], ["Cd", "4d", 0, 0.5, 0.25], ["In", "2b", 0, 0, 0.5], ["S", "8i", 0.2444, 0.2444, 0.377]], "relaxed_in": "r²SCAN+rVV10", "starting_structure": "a calculated one from the Alexandria database"}, "values": {"host_band_gap_eV": 1.76, "stable_charges": [1, 0], "transition_levels": [{"charges": "+1/0", "above_valence_band_eV": 1.74, "below_conduction_band_eV": 0.02, "kind": "shallow donor"}], "formation_energy_with_fermi_level_at_valence_band_top_eV": {"+1": 0.15, "0": 1.89}, "formation_energy_with_fermi_level_in_mid_gap_eV": 1.03, "growth_for_these_energies": {"favours_the_defect": "most", "chemical_potentials_from_elements_at_0_K_eV": {"Y": -5.64, "Cd": -1.25}, "in_equilibrium_with": ["elemental Ag", "solid CdS from the Materials Project", "solid CdIn₂S₄ from the Materials Project", "solid YAgS₂ (structure by analogy)"]}}, "ground_state": {"method": "r²SCAN+rVV10", "program": "our DFT code", "energy_above_hull_meV_per_atom": 5, "magnetic_order": "none"}, "notes_on_the_results": {"notes": ["Aligned by the mean electrostatic potential, HSE06's valence-band top lies 0.43 eV below r²SCAN+rVV10's, and its conduction-band bottom 0.25 eV above r²SCAN+rVV10's, whose gap is 1.07 eV with the supercell's settings. Unless it is said below, a deep level stays put while those edges move, so its depth changes by that edge's shift.", "The level (+1/0) is shallow: no deeper state of its electron was found by a search that began in PBEsol, and a hydrogen-like model with a calculated band mass of 0.16 free-electron masses binds it by roughly 0.025 eV.", "At a charge of +1, it has 4 S at 2.60 Å, where Cd had 4 S at 2.53 Å.", "These energies put the crystal 5 meV per atom above its competing phases of other formulas, which is within the functional's error, so it is taken as level with them, which narrows the chemical potentials' range or fixes them.", "At a charge of −1 the extra electrons spread widely from each of the search's usual starting structures that settled in PBEsol, whose conduction band lies too low. So three distorted starting structures were relaxed again at a k-point where that band lies 0.65 eV higher. The lowest structure that kept those electrons localised was relaxed in r²SCAN+rVV10 at the usual k-point, and kept them there too.", "With the Fermi level at the valence-band top, the formation energy is 4.63 eV at a charge of −1. By these runs that charge is never stable, and in a larger cell the defect may not keep it."]}, "run_times": {"this_property": ["Our DFT code, r²SCAN single point, 2 runs (8 atoms): 9 s (75 k-points) and 10 s (200 k-points) on 4 vCPUs (AMD EPYC).", "Our DFT code, r²SCAN single point with band energies, 3 runs (8 atoms): from 7 s (75 k-points, bands at 3 k-points) to 15 s (75 k-points, bands at 49 k-points) on 4 vCPUs (AMD EPYC), summing to 32 s.", "Our DFT code, HSE06 single point (8 atoms, 75 k-points): 25 s on 16 vCPUs (AMD EPYC).", "Our DFT code, r²SCAN DFPT Γ-point phonons, permittivity and Born charges with their ground state (8 atoms, 147 k-points, 8×8×8 k-mesh for the density and further k-points of its own for the field's response): 71 s on 16 vCPUs (AMD EPYC).", "pydefect, finite-size charge corrections, 10 runs: 2 to 3 s each on 4 vCPUs, summing to 23 s.", "Its runs, timed or not, include those on the perfect crystal, and any on an element, but not those behind its hull of competing phases."]}}